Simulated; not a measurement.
{"formula": "Ta3B2", "space_group": "P4/mbm", "property": "dilute substitutional solute", "of": {"solute": "Au"}, "method": {"name": "r²SCAN supercell, relaxed in a fixed cell and corrected for its strain", "program": "dft", "known_error": "In pure non-magnetic metals, plain r²SCAN missed 22 measured heats of solution by 0.13 eV on average and up to 0.5, 32 changes of volume by 0.6 Å³ and up to 3.8, with transition metals' the worst, and 18 bindings with a vacancy by 0.07 eV and up to 0.2, and all three heats at saturation were 0.3 to 0.7 eV too high; no compound was checked."}, "notes": ["One atom of Au took the place of one of Ta or B in a supercell of 60 atoms that repeats every 9.3 Å, and the atoms were relaxed in the fixed cell. Each of three unlike sites was calculated.", "An element's sites are numbered in the order in which the structure lists them.", "The values leave out spin–orbit coupling."], "structure": {"cell": {"a": 6.183, "c": 3.286}, "sites": [["Ta", "2a", 0, 0, 0], ["Ta", "4h", 0.177, 0.677, 0.5], ["B", "4g", 0.3915, 0.8915, 0]], "relaxed_in": "r²SCAN", "starting_structure": "a calculated one from the Materials Project"}, "values": {"replaces": "Ta", "site": ["Ta", "2a", 0, 0, 0], "heat_of_solution_from_its_element_eV": 1.7, "chemical_potential_of_the_replaced_atom_for_that_heat_from_its_element_eV": -0.17, "heat_of_solution_at_saturation_eV": 1.87, "change_of_volume_Å3_per_solute_atom": -0.4}, "ground_state": {"method": "r²SCAN", "program": "dft", "energy_above_hull_meV_per_atom": 0, "magnetic_order": "none"}, "notes_on_the_results": {"notes": ["Its heat of solution on Ta1 is 1.70 eV, counted from fcc Au (space group Fm-3m). That is for the growth of the host that favours the solute most, with a chemical potential, counted from the element at 0 K, of −0.17 eV for Ta, in equilibrium with solid TaB from the Materials Project. The heat would be 2.91 eV on B and 4.18 eV on Ta2, in the growth that favours each. So those differences needn't be site preferences. The Au prefers the site of Ta1 to that of B by 1.47 eV where the host is grown poorest in Ta, and the site of Ta1 to that of B by 1.04 eV where it is poorest in B. At saturation the heat on Ta1 is 1.87 eV, with chemical potentials, counted from the elements at 0 K, of −0.17 eV for Au and −0.17 eV for Ta, in equilibrium with solid TaB from the Materials Project and solid Ta₃Au₂ (structure by analogy). That heat depends on how stable solid Ta₃Au₂ really is, for which only a predicted structure was used. The higher the heat at saturation, the less dissolves.", "With the Au on Ta1, relaxing moves the nearest atoms: 4 B by 0.08 Å outwards; 8 Ta by 0.02 Å outwards. The Au stays on the site, and as nearest neighbours has 4 B at 2.59 Å and 8 Ta at 2.82 Å. By the cell's stress and the host's bulk modulus, each atom of Au would shrink the crystal by 0.4 Å³, or 3% of a mean atom's volume. This state has no moments, and no run started with one on the solute.", "On B the Au would change the volume by +16.2 Å³, and has 1 B at 2.14 Å. On Ta2 it would change the volume by +1.7 Å³, and has 6 B at 2.44 to 2.73 Å and 5 Ta at 2.84 to 2.91 Å.", "No site between the atoms was calculated. Each cell was relaxed again after the Au had been pushed 0.3 Å off its place, so that no symmetry could hold it. That gained no more than 0.02 eV. A lower form may still have been missed. Zero-point motion and the entropy of vibrations are left out."]}, "run_times": {"this_property": ["Choice of a supercell: 2 s on 16 vCPUs (Intel Xeon).", "r²SCAN single point, 9 runs: from 31 s (10 atoms, 1,080 k-points) to 4.8 min (60 atoms, 180 k-points) on 16 vCPUs (AMD EPYC), summing to 18 min.", "r²SCAN relaxation in a fixed cell, 9 runs (60 atoms, 24 k-points): from 30 s (4 steps) to 89 s (6 steps) on 16 vCPUs (AMD EPYC), summing to 9.8 min.", "Together these used 7.3 vCPU-hours.", "Its runs, timed or not, include those on the perfect crystal, but not any shared ones behind its elements' energies and its competing phases."]}}